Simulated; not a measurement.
{"formula": "Mg2NiIn8", "space_group": "P4/mmm", "property": "orbital make-up of the electronic states", "method": {"name": "r²SCAN, with Löwdin's projections of the states", "program": "our DFT code", "known_error": "In our tests on 61 crystals, our DFT code and VASP agreed within 0.05 eV on a centre and 1 point on a share nine times in ten, but another choice of orbitals often changes a share by 10 to 60% of itself, and typically moves a centre by 0.1 eV, or by 0.3 for an early metal's d and 0.7 for a metal's p."}, "notes": ["Our DFT code projects the states on free atoms' orbitals, made orthogonal by Löwdin's method, and our own script averages over energy, so counts and shares are approximate.", "A shell's centre is the mean energy of the middle 80% of its filled states, over all its element's atoms, and its marks are the means around their 10% and 90% points. Its count includes its share of the bonds, so a formally empty shell has one too.", "Energies are from the Fermi level, and states are counted down to −12 eV, or −17 for In 5s and In 5p. A shell may have gaps between its marks, so its centre is a mean and needn't be a level. Weight in a distant band can pull a mark far out, and the centre too.", "Densities of states are of both spins, and are converged to about 5%, except beside narrow peaks and in dips. Those at the Fermi level are averaged over about 0.1 eV, so beside a steep edge they take in its tail.", "The rest of the states lies in shells that aren't named, such as most elements' outer s, or in no orbital, as between the atoms. Most metals' empty p shells aren't projected on, so their neighbours' counts and shares take in part of that weight.", "These states are calculated without spin–orbit coupling, which would split In 5p."], "values": {"filled_shells": {"Ni 3d": {"electrons_per_atom": 8.9, "centre_eV": -1.87, "lower_mark_eV": -2.9, "upper_mark_eV": -1.0}, "In 5s": {"electrons_per_atom": 1.2, "centre_eV": -5.31, "lower_mark_eV": -8.8, "upper_mark_eV": -1.3}, "In 5p": {"electrons_per_atom": 2.1, "centre_eV": -3.55, "lower_mark_eV": -7.7, "upper_mark_eV": -0.7}}, "states_at_the_fermi_level_per_eV_per_atom": 0.41, "mean_states_per_eV_per_atom_in_ranges_from_the_fermi_level": {"−1.5 to 0 eV": 0.48, "−0.3 to 0 eV": 0.38, "0 to 0.3 eV": 0.44, "0 to 1.5 eV": 0.42}, "shares_at_the_fermi_level_percent": {"In 5p": 55, "In 5s": 22, "Ni 3d": 12, "the rest": 12}, "states_at_the_fermi_level_per_eV_per_atom_of_its_element": {"Ni 3d": 0.52, "In 5s": 0.12, "In 5p": 0.31}}, "structure": {"cell": {"a": 4.494, "c": 12.421}, "sites": [["Mg", "2g", 0, 0, 0.3104], ["Ni", "1a", 0, 0, 0], ["In", "2e", 0, 0.5, 0.5], ["In", "2h", 0.5, 0.5, 0.3052], ["In", "4i", 0, 0.5, 0.1211]], "relaxed_in": "r²SCAN", "starting_structure": "a calculated one from the Alexandria database"}, "ground_state": {"method": "r²SCAN", "program": "our DFT code", "energy_above_hull_meV_per_atom": 35, "magnetic_order": "none"}, "notes_on_the_results": {"notes": ["Within 1.5 eV of the Fermi level the density of states, per eV and atom and averaged over about 0.1 eV, is highest (0.79) at the lower end of that range. Within 1.5 eV of the Fermi level it is lowest (0.35) at −0.25 eV."]}, "run_times": {"this_property": ["Our DFT code, r²SCAN single point with density of states (11 atoms, 192 k-points, 1,350-point k-mesh for the density of states): 24 s on 16 vCPUs (AMD EPYC)."]}}